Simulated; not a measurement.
{"formula": "Be2GeSiAs4", "space_group": "I-4", "property": "Raman spectrum", "method": {"name": "harmonic modes at Γ, from force constants, Born charges and Raman tensors by perturbation theory in r²SCAN, with Placzek's formula for a powder's areas at 532 nm and 300 K, off resonance", "program": "The DFT code, with our own scripts for the modes, their symmetries and their areas", "known_error": "In our tests on 40 insulators, half of 110 measured Raman lines were met within 1.4%, and nine in ten within 7%; the line of largest area was the one that is measured strongest in 8 of 10 crystals (whose spectra we took from memory), and no efficiency was set against a measured one."}, "notes": ["Strongest means of largest area. Widths aren't calculated, and a narrow line may stand taller.", "Polar modes are given at their transverse frequencies, with only the Raman area that is scattered within about 15 cm⁻¹ of those. Their longitudinal and oblique waves scatter at other frequencies, and are left out of the lines, the total and the shares.", "Stability away from Γ wasn't calculated."], "caution": "Some of these results are doubtful; see the notes after them.", "values": {"lines_allowed_by_symmetry": 15, "strongest_line_cm-1": 517, "strongest_line_percent_of_area": 24, "strongest_line_efficiency_1e-9_per_cm_per_sr": 3900, "total_efficiency_1e-9_per_cm_per_sr": 17000, "lines": [{"frequency_cm-1": 117, "symmetry": "E", "area_percent_of_strongest": 9, "kinetic_energy_and_motion": "As 71%, Ge 19%"}, {"frequency_cm-1": 150, "symmetry": "B", "area_percent_of_strongest": 27, "kinetic_energy_and_motion": "As 62%, Ge 32%"}, {"frequency_cm-1": 156, "symmetry": "E", "area_percent_of_strongest": 45, "kinetic_energy_and_motion": "As 88%"}, {"frequency_cm-1": 171, "symmetry": "B", "area_percent_of_strongest": 10, "kinetic_energy_and_motion": "As 83%"}, {"frequency_cm-1": 201, "symmetry": "A", "area_percent_of_strongest": 68, "kinetic_energy_and_motion": "As 100%"}, {"frequency_cm-1": 205, "symmetry": "A", "area_percent_of_strongest": 54, "kinetic_energy_and_motion": "As 100%"}, {"frequency_cm-1": 232, "symmetry": "A", "area_percent_of_strongest": 8, "kinetic_energy_and_motion": "As 100%"}, {"frequency_cm-1": 272, "symmetry": "E", "area_percent_of_strongest": 20, "kinetic_energy_and_motion": "Ge 58%, As 41%"}, {"frequency_cm-1": 276, "symmetry": "B", "area_percent_of_strongest": 33, "kinetic_energy_and_motion": "As 50%, Ge 50%"}, {"frequency_cm-1": 382, "symmetry": "B", "area_percent_of_strongest": 8, "kinetic_energy_and_motion": "Si 75%, As 20%; stretches Si–As"}, {"frequency_cm-1": 396, "symmetry": "E", "area_percent_of_strongest": 4, "kinetic_energy_and_motion": "Si 81%, As 16%; stretches Si–As"}, {"frequency_cm-1": 485, "symmetry": "E", "area_percent_of_strongest": 17, "kinetic_energy_and_motion": "Be 95%; stretches Be–As"}, {"frequency_cm-1": 517, "symmetry": "E", "area_percent_of_strongest": 100, "kinetic_energy_and_motion": "Be 91%; stretches Be–As"}, {"frequency_cm-1": 532, "symmetry": "B", "area_percent_of_strongest": 20, "kinetic_energy_and_motion": "Be 87%; stretches Be–As"}, {"frequency_cm-1": 550, "symmetry": "B", "area_percent_of_strongest": 3, "kinetic_energy_and_motion": "Be 94%; stretches Be–As"}], "optical_modes_by_where_symmetry_allows_them": {"Raman": "3A", "Raman and infrared": "6B + 6E"}, "mean_electronic_permittivity": 10.39}, "structure": {"cell": {"a": 5.367, "c": 10.745}, "sites": [["Be", "2a", 0, 0, 0], ["Be", "2c", 0, 0.5, 0.25], ["Ge", "2b", 0, 0, 0.5], ["Si", "2d", 0, 0.5, 0.75], ["As", "8g", 0.2274, 0.2441, 0.1273]], "relaxed_in": "r²SCAN", "starting_structure": "a calculated one from the Open Quantum Materials Database"}, "ground_state": {"method": "r²SCAN", "program": "dft", "energy_above_hull_meV_per_atom": 0, "magnetic_order": "none"}, "notes_on_the_results": {"notes": ["With a least direct gap of only 1.41 eV in r²SCAN, the Raman strengths are rough, and in our test a gap of 1.2 eV gave ZnO the wrong strongest line. They grow fast as a gap narrows, so any error in the gap shows in them, and a laser of 2.33 eV that is near the real gap, or above it, gives other strengths, by resonance.", "The remaining notes are on the crystal's structure and ground state.", "At its size, the gap in r²SCAN is typically 20 to 40% too narrow, by our tests, and can be under half the real one."]}, "run_times": {"this_property": ["r²SCAN DFPT Γ-point phonons, permittivity and Born charges with their ground state (8 atoms, 128 k-points, 432-point k-mesh for the density and further k-points of its own for the field's response): 75 s on 16 vCPUs (AMD EPYC).", "r²SCAN DFPT Raman tensors and χ⁽²⁾ with their ground state (8 atoms, 5×5×5 k-mesh, 10×10×10 k-mesh for the density and further k-points of its own for the field's response): 7.0 min on 16 vCPUs (AMD EPYC).", "Together these used 2.2 vCPU-hours."]}}